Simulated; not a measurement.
{"formula": "RuCl2F", "space_group": "Immm", "property": "band gap", "method": {"name": "HSE06, without phonons or spin–orbit coupling", "program": "dft", "known_error": "In our one test on a magnet of a 4d or 5d metal HSE06's gap was about 2 eV wider than the measured one, and in 44 magnetic insulators of 3d metals it missed by 0.7 eV on average."}, "notes": ["The least direct gap is taken within one spin.", "HSE06's band edges were sought on its k-mesh, at points where the ground state's bands lie at or near their edges, and where its own levels pointed to a narrower gap. So a place that symmetry doesn't fix is usually taken from those bands, and is only rough.", "An atomic sphere holds only a third to three quarters of a 4d or 5d ion's spin.", "Coordinates of k are in the reciprocal axes of the conventional cell.", "The remaining notes are on the crystal's structure and ground state.", "Without a U, r²SCAN+rVV10 can turn an insulating oxide or halide with moments into a metal.", "r²SCAN+rVV10 can give a metal moments that are too large, or that the real one lacks, and can choose the wrong order."], "caution": "Some of these results are doubtful; see the notes after them.", "structure": {"cell": {"a": 3.498, "b": 3.954, "c": 10.949}, "sites": [["Ru", "2a", 0, 0, 0], ["Cl", "4j", 0.5, 0, 0.1438], ["F", "2d", 0.5, 0, 0.5]], "relaxed_in": "r²SCAN+rVV10", "starting_structure": "a calculated one from the Alexandria database"}, "values": {"band_gap_eV": 1.3, "gap_type": "indirect", "valence_top_at": "near k = (0.5, 0.5, 0.5)", "conduction_bottom_at": "near k = (0.44, 0, 0.67)", "least_direct_gap_eV": 1.89, "least_direct_gap_at": "near k = (0.3, 0, 0.96)", "sizes_of_the_largest_moments_within_atomic_spheres_μB": {"Ru": 0.63}}, "ground_state": {"method": "r²SCAN+rVV10", "program": "dft", "energy_above_hull_meV_per_atom": 28, "band_gap_eV": 0.0, "magnetic_order": "ferromagnetic", "kind_of_order_is_decided_in_this_method": false}, "notes_on_the_results": {"notes": ["Both edges belong to the minority spin.", "HSE06's state is the lower of two that were found with the d or f orbitals filled differently, by 5 meV per atom.", "The structure was relaxed as a metal's, since r²SCAN+rVV10 leaves it no gap.", "The remaining notes are on the crystal's structure and ground state.", "The magnetic order is undecided, since the lowest states are too close to rank with confidence.", "The ground state leaves out spin–orbit coupling, which is strong on Ru, and can change or remove the moments, and with them the order and any gap."]}, "run_times": {"this_property": ["HSE06 single point with band energies, 4 runs (4 atoms, 243 k-points, spin-polarised): from 24 s (bands at 15 k-points) to 45 s (bands at 11 k-points) on 16 vCPUs (Intel Xeon), summing to 2.4 min.", "PBEsol+U single point, 2 runs (4 atoms, 48 k-points, spin-polarised): 6 s each on 4 vCPUs (Intel Xeon).", "PBEsol+U search for the lowest filling of the orbitals (4 atoms, 48 k-points, spin-polarised, light settings): 33 s on 4 vCPUs (Intel Xeon).", "Together these used 42 vCPU-minutes."]}}